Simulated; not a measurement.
{"formula": "AlSb", "space_group": "F-43m", "property": "the electronic and static permittivities, Born charges and optical vibrations at Γ", "method": {"name": "the dielectric response, starting from the crystal as relaxed in r²SCAN", "program": "our DFT code", "run_in": "r²SCAN", "as_run": ["Our DFT code calculated the response to a field and the vibrations at Γ by perturbation theory in r²SCAN, for the relaxed crystal. The k-mesh may be coarse for the vibrations. It wasn't refined further, since a small error in their forces would change the static permittivity by under 4%."], "by_quantity": ["birefringence: r²SCAN, of the electrons alone, at long wavelengths; in size", "refractive index: r²SCAN, of the electrons alone, at long wavelengths"], "in_general": "Perturbation theory gives the electronic permittivity and, except in most magnets, the Born charges. Where it can't take the ground state's functional, another stands in. Harmonic vibrations give the ions' part. Against measurements, r²SCAN's electronic permittivity was typically 5% off (HSE06's 2%), at worst 31% high or 66% low, and the top frequency 3%. Across 120 crystals, r²SCAN's static permittivity was typically 4% off below 20, and 21% above. Our DFT code gives the electrons' response and force constants. A repeat uses VASP. Our own scripts take slopes where runs give only forces or Berry phases, impose symmetry and sum rules, find the modes, and apply Gonze and Lee's formulas."}, "notes": ["Our DFT code calculated the response to a field and the vibrations at Γ by perturbation theory in r²SCAN, for the relaxed crystal. The k-mesh may be coarse for the vibrations. It wasn't refined further, since a small error in their forces would change the static permittivity by under 4%."], "structure": {"cell": {"a": 6.178}, "sites": [["Al", "4a", 0, 0, 0], ["Sb", "4c", 0.25, 0.25, 0.25]], "relaxed_in": "r²SCAN", "starting_structure": "a measured one from the Crystallography Open Database"}, "values": {"electronic_permittivity": 10.21, "static_permittivity": 11.5, "refractive_index": 3.195, "birefringence": 0, "lowest_optical_vibration_at_Γ_in_cm⁻¹": 314, "highest_vibration_at_Γ_without_the_longitudinal_shift_in_cm⁻¹": 314, "highest_vibration_at_Γ_with_the_longitudinal_shift_in_cm⁻¹": 334}, "notes_on_the_results": {"notes": ["Electronic permittivity ε∞, with the ions held: 10.21. Well below the gap and above the vibrations, the mean gives a refractive index of 3.195.", "Born charges in e, as means over directions: Al +1.85, Sb −1.85.", "Static permittivity, with the ions free and the cell held: 11.5. The ions' part comes from the vibration at 314 cm⁻¹, whose kinetic energy is 82% Al and 18% Sb.", "Optical vibrations at Γ, without the longitudinal shift, in cm⁻¹: 314* (×3). Those marked * are infrared-active. With the field that a long polar wave brings, the highest frequency in any direction is 334 cm⁻¹."]}, "run_times": {"this_calculation": ["Our DFT code, r²SCAN DFPT Γ-point phonons, permittivity and Born charges with their ground state (2 atoms, 6×6×6 k-mesh, 8×8×8 k-mesh for the field's response in a reduced basis): 19 s on 4 vCPUs (Intel Xeon)."]}}